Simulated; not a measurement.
{"formula": "HfCoSi", "space_group": "Pnma", "property": "surface energy and work function", "of": {"face": "(0 0 1)", "termination": "Co, with Si at 0.30 Å beneath it as cut"}, "method": {"name": "r²SCAN on a slab", "program": "dft", "known_error": "In our r²SCAN tests on four faces of Fe and Ni, work functions were 0.25 to 1.0 eV too low, and Fe's mean surface energy matched measurement; other magnets' are untested."}, "notes": ["The slab was started in the crystal's magnetic order, and no other was tried at the face.", "The surface stress is rough: in our test on one face of a metal, it went from 0.8 to 1.9 N/m with the mesh and the thickness.", "The moments are sizes, for each element's outermost atoms, however deep those lie. Each is within a sphere whose radius is about 0.4 of its atom's shortest bond, so a change in that bond at the face changes the value by that alone.", "The slab is bare and stoichiometric. A learned potential (PET-OMat) chose its cut and starting positions, from which r²SCAN relaxed it. A reconstruction may have been missed, and no other thickness was tried.", "The values leave out spin–orbit coupling.", "The remaining notes are on the crystal's structure and ground state.", "r²SCAN can give a metal moments that are too large, or that the real one lacks, and can choose the wrong order."], "caution": "Some of these results are doubtful; see the notes after them.", "structure": {"cell": {"a": 6.351, "b": 3.86, "c": 7.017}, "sites": [["Hf", "4c", 0.0041, 0.25, 0.1941], ["Co", "4c", 0.1508, 0.25, 0.5649], ["Si", "4c", 0.2834, 0.25, 0.8924]], "relaxed_in": "r²SCAN", "starting_structure": "a calculated one from the Materials Project", "slab": {"atoms": 24, "thickness_A": 14.0, "surface_cell": {"a": 3.86, "b": 6.35, "gamma": 90.0}}}, "values": {"surface_energy_J_per_m2": 2.5, "work_function_eV": 4.46, "tensile_surface_stress_averaged_over_directions_N_per_m": 1.8, "outer_atoms_move_out_from_slab_middle_A": {"Co": -0.12}, "moment_within_spheres_of_topmost_atoms_μB": {"Co": 1.71}, "their_moment_within_spheres_in_the_crystal_μB": {"Co": 0.8}}, "ground_state": {"method": "r²SCAN", "program": "dft", "energy_above_hull_meV_per_atom": 0, "magnetic_order": "ferromagnetic"}, "notes_on_the_results": {"notes": ["Those differ slightly, which adds to the error of any difference between the runs, and can by itself fail a check.", "The cut breaks 16.3 Co–Si (2.32 Å), 16.3 Hf–Co (2.76 to 2.89 Å), 8.2 Hf–Hf (3.34 Å) and 8.2 Hf–Si (2.76 Å) bonds per nm², for the two new faces together.", "Another cut of this face gives 2.85 J/m²."]}, "run_times": {"this_property": ["The learned potential PET-OMat, first guess at the structure, which DFT may not use (12 atoms): 7 s on 4 vCPUs (Intel Xeon).", "The learned potential PET-OMat, screening and relaxations of candidate slabs, 3 runs (at most 96 atoms): from 38 s (1 face) to 2.8 min (14 faces) on 16 vCPUs (AMD EPYC), summing to 4.3 min.", "r²SCAN relaxation in a fixed cell, 4 runs (spin-polarised, cell with vacuum): from 1.8 min (24 atoms, 60 k-points, 6 steps) to 6.1 min (48 atoms, 30 k-points, 7 steps) on 16 vCPUs (AMD EPYC), summing to 13 min.", "r²SCAN single point, 9 runs (spin-polarised): from 53 s (12 atoms, 1,260 k-points) to 5.0 min (48 atoms, 56 k-points, cell with vacuum) on 16 vCPUs (AMD EPYC), summing to 19 min.", "r²SCAN relaxation in a fixed cell (24 atoms, 60 k-points, spin-polarised, cell with vacuum, 10 steps): 20 min on 32 vCPUs (AMD EPYC).", "Together these used 20 vCPU-hours.", "These runs were for 5 cuts of its faces together."]}}